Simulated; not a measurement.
{"formula": "C4H8B8N2", "space_group": "C2/c", "property": "orbital make-up of the electronic states", "method": {"name": "r²SCAN+rVV10, with Löwdin's projections of the states", "program": "our DFT code", "known_error": "In our tests on 61 crystals, our DFT code and VASP agreed within 0.05 eV on a centre and 1 point on a share nine times in ten, but another choice of orbitals often changes a share by 10 to 60% of itself, and typically moves a centre by 0.1 eV, or by 0.3 for an early metal's d and 0.7 for a metal's p."}, "notes": ["Our DFT code projects the states on free atoms' orbitals, made orthogonal by Löwdin's method, and our own script averages over energy, so counts and shares are approximate.", "A shell's centre is the mean energy of the middle 80% of its filled states, over all its element's atoms, and its marks are the means around their 10% and 90% points. Its count includes its share of the bonds, so a formally empty shell has one too.", "What a shell has below the lowest energy that is counted, as in the 2s bands of N, O and F, is left out, so its count can be short.", "Energies are from the valence-band top, and states are counted down to −12 eV. A shell may have gaps between its marks, so its centre is a mean and needn't be a level. Weight in a distant band can pull a mark far out, and the centre too.", "The shares of the highest filled and the lowest empty state are means over any states that are degenerate with them. Those within 0.3 eV can differ, since a flatter band nearby can outweigh that state.", "The rest of the states lies in shells that aren't named, such as most elements' outer s, or in no orbital, as between the atoms.", "The remaining notes are on the crystal's structure and ground state.", "In a crystal of molecules, the gap in r²SCAN+rVV10 was typically 35 to 45% narrower than by G₀W₀ in our tests."], "structure": {"cell": {"a": 16.077, "b": 6.252, "c": 11.317, "beta": 129.49}, "sites": [["C", "8f", 0.0898, 0.2259, 0.2206], ["C", "8f", 0.1661, 0.2349, 0.1962], ["H", "8f", 0.0119, 0.1267, 0.6249], ["H", "8f", 0.0673, 0.3694, 0.5217], ["H", "8f", 0.1216, 0.4223, 0.8314], ["H", "8f", 0.1985, 0.0749, 0.4761], ["B", "8f", 0.0096, 0.0311, 0.1799], ["B", "8f", 0.0335, 0.3052, 0.4005], ["B", "8f", 0.0701, 0.4199, 0.2939], ["B", "8f", 0.113, 0.1437, 0.374], ["N", "8f", 0.2279, 0.2516, 0.1763]], "relaxed_in": "r²SCAN+rVV10", "starting_structure": "a measured one from the Crystallography Open Database"}, "values": {"filled_shells": {"C 2p": {"electrons_per_atom": 2.8, "centre_eV": -4.29, "lower_mark_eV": -9.4, "upper_mark_eV": -0.5}, "H 1s": {"electrons_per_atom": 0.9, "centre_eV": -2.38, "lower_mark_eV": -5.6, "upper_mark_eV": -0.6}, "B 2p": {"electrons_per_atom": 2.1, "centre_eV": -2.47, "lower_mark_eV": -7.3, "upper_mark_eV": -0.4}, "N 2p": {"electrons_per_atom": 3.4, "centre_eV": -1.28, "lower_mark_eV": -2.6, "upper_mark_eV": -0.3}}, "shares_within_0.3_eV_of_the_valence_band_top_percent": {"N 2p": 37, "B 2p": 29, "C 2p": 28, "H 1s": 4, "the rest": 1}, "shares_within_0.3_eV_of_the_conduction_band_bottom_percent": {"B 2p": 58, "C 2p": 25, "N 2p": 13, "H 1s": 1, "the rest": 3}, "shares_of_the_highest_filled_state_percent": {"N 2p": 46, "C 2p": 34, "B 2p": 19, "H 1s": 1, "the rest": 1}, "shares_of_the_lowest_empty_state_percent": {"B 2p": 59, "C 2p": 23, "N 2p": 12, "H 1s": 2, "the rest": 3}}, "ground_state": {"method": "r²SCAN+rVV10", "program": "our DFT code", "energy_above_hull_meV_per_atom": 450, "magnetic_order": "none"}, "notes_on_the_results": {"notes": ["The remaining notes are on the crystal's structure and ground state.", "Its volume ends 7% smaller than in the measured structure from which it began. The calculation leaves out thermal and zero-point expansion."]}, "run_times": {"this_property": ["Our DFT code, r²SCAN+rVV10 single point with density of states (44 atoms, 5×5×5 k-mesh, 10×10×10 k-mesh for the density of states): 2.9 min on 16 vCPUs (Intel Xeon)."]}}